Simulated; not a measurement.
{"formula": "Y2Fe3Ir2B4", "space_group": "Fmmm", "property": "electric field gradients and quadrupole couplings", "method": {"name": "r²SCAN", "program": "dft", "known_error": "These runs use the DFT code's usual PAW data, as the ground state did."}, "notes": ["The gradients are for atoms at rest. Vzz is the tensor's principal value of largest size. A coupling is the size of eQVzz/h, for the isotope's tabulated quadrupole moment Q (Stone, IAEA, INDC(NDS)-0833, 2021). A site's number counts its element's sites in the structure's order.", "Spin–orbit coupling is left out, which can move the gradients at and beside Ir. In our tests it moved some heavy elements' by next to nothing, and Bi's in Bi₂Se₃ by over half.", "The gradients are those of the magnetic state, whose order, uneven filling of the orbitals or slight distortion can give a site a gradient or an asymmetry that the structure's symmetry forbids. Where it makes a site's atoms differ, the largest is given. An NQR line leaves out the hyperfine field of that order, which would split it.", "The remaining notes are on the crystal's structure and ground state.", "r²SCAN puts the magnetic metals Cr, Fe and Co too low in energy beside many of their compounds, so one that has been made can seem unstable, most of all where that element is among its competing phases.", "r²SCAN can give a metal moments that are too large, or that the real one lacks, and can choose the wrong order."], "caution": "Some of these results are doubtful; see the notes after them.", "values": {"sites": {"Y": {"Vzz_1e21_V_per_m2": -8.85, "asymmetry": 0.05}, "Fe1": {"Vzz_1e21_V_per_m2": 7.98, "asymmetry": 0.11}, "Fe2": {"Vzz_1e21_V_per_m2": 0.97, "asymmetry": 0.42}, "Ir": {"Vzz_1e21_V_per_m2": 21.1, "asymmetry": 0.01, "Vzz_axis": "at 80° to its shortest bond (to B)", "isotope": "191Ir", "quadrupole_coupling_size_MHz": 416, "highest_NQR_line_MHz": 208}, "B": {"Vzz_1e21_V_per_m2": 0.75, "asymmetry": 0.47, "isotope": "11B", "quadrupole_coupling_size_MHz": 0.737, "highest_NQR_line_MHz": 0.382}}}, "structure": {"cell": {"a": 5.378, "b": 9.117, "c": 11.092}, "sites": [["Y", "8i", 0, 0, 0.3535], ["Fe", "4a", 0, 0, 0], ["Fe", "8f", 0.25, 0.25, 0.25], ["Ir", "8e", 0.25, 0.25, 0], ["B", "16m", 0, 0.1592, 0.1398]], "relaxed_in": "r²SCAN", "starting_structure": "a calculated one from the Open Quantum Materials Database"}, "ground_state": {"method": "r²SCAN", "program": "dft", "energy_above_hull_meV_per_atom": 91, "magnetic_order": "antiferromagnetic"}, "notes_on_the_results": {"notes": ["Among the atoms of Ir, Vzz lies along 2 different directions.", "By Löwdin's projections in the DFT code, Ir's d orbitals hold 7.85 electrons, and dxy + dx²−y² − (dxz + dyz)/2 − dz² is −0.27, with z along the axis of Vzz. These counts move charge from anions to cations, so they compare only between sites with like neighbours, and to about 0.03 electron. A positive imbalance makes Vzz more positive, but uneven p orbitals, which aren't counted, often outweigh it.", "The gradient at Ir is less sure than the known error says.", "At Y, Fe1, Fe2 and B, a coarser mesh of k-points may change the gradient by up to a quarter, or by 0.04 × 10²¹ V/m² where it is small."]}, "run_times": {"this_property": ["r²SCAN single point with electric field gradients (22 atoms, 720 k-points, spin-polarised): 3.5 min on 16 vCPUs (Intel Xeon).", "r²SCAN single point with electric field gradients on a coarser k-mesh as a check (22 atoms, 384 k-points, spin-polarised): 80 s on 16 vCPUs (Intel Xeon).", "r²SCAN single point (22 atoms, 360 k-points, spin-polarised): 77 s on 16 vCPUs (AMD EPYC).", "Together these used 98 vCPU-minutes."]}}